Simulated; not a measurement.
{"formula": "LaPtCuSn2", "space_group": "P4/nmm", "property": "orbital make-up of the electronic states", "method": {"name": "r²SCAN, with Löwdin's projections of the states", "program": "our DFT code", "known_error": "In our tests on 61 crystals, our DFT code and VASP agreed within 0.05 eV on a centre and 1 point on a share nine times in ten, but another choice of orbitals often changes a share by 10 to 60% of itself, and typically moves a centre by 0.1 eV, or by 0.3 for an early metal's d and 0.7 for a metal's p."}, "notes": ["Our DFT code projects the states on free atoms' orbitals, made orthogonal by Löwdin's method, and our own script averages over energy, so counts and shares are approximate.", "A shell's centre is the mean energy of the middle 80% of its filled states, over all its element's atoms, and its marks are the means around their 10% and 90% points. Its count includes its share of the bonds, so a formally empty shell has one too.", "Energies are from the Fermi level, and states are counted down to −12 eV, or −17 for La 5d, Sn 5s and Sn 5p. A shell may have gaps between its marks, so its centre is a mean and needn't be a level. Weight in a distant band can pull a mark far out, and the centre too.", "Densities of states are of both spins, and are converged to about 5%, except beside narrow peaks and in dips. Those at the Fermi level are averaged over about 0.1 eV, so beside a steep edge they take in its tail.", "The rest of the states lies in shells that aren't named, such as most elements' outer s, or in no orbital, as between the atoms. Most metals' empty p shells aren't projected on, so their neighbours' counts and shares take in part of that weight.", "The d shell of La is wide enough to take in part of the neighbours' states, so its weight in the filled states and at the Fermi level can be too high.", "The f shell of La is empty in the free atom, so its count is mixed in from other states, and its weight in the filled states and at the Fermi level depends much on the projection.", "These states are calculated without spin–orbit coupling, which would split Pt 5d and Sn 5p."], "structure": {"origin_choice": 2, "cell": {"a": 4.522, "c": 10.839}, "sites": [["La", "2c", 0.25, 0.25, 0.2395], ["Pt", "2c", 0.25, 0.25, 0.633], ["Cu", "2a", 0.75, 0.25, 0], ["Sn", "2b", 0.75, 0.25, 0.5], ["Sn", "2c", 0.25, 0.25, 0.8769]], "relaxed_in": "r²SCAN", "starting_structure": "a calculated one from the Open Quantum Materials Database"}, "values": {"filled_shells": {"La 5d": {"electrons_per_atom": 2.1, "centre_eV": -2.36, "lower_mark_eV": -6.9, "upper_mark_eV": -0.4}, "La 4f": {"electrons_per_atom": 0.2, "centre_eV": -1.65, "lower_mark_eV": -4.7, "upper_mark_eV": -0.2}, "Pt 5d": {"electrons_per_atom": 9.0, "centre_eV": -3.76, "lower_mark_eV": -5.3, "upper_mark_eV": -2.1}, "Cu 3d": {"electrons_per_atom": 9.7, "centre_eV": -3.18, "lower_mark_eV": -3.9, "upper_mark_eV": -2.4}, "Sn 5s": {"electrons_per_atom": 1.4, "centre_eV": -7.83, "lower_mark_eV": -10.0, "upper_mark_eV": -2.6}, "Sn 5p": {"electrons_per_atom": 2.9, "centre_eV": -3.13, "lower_mark_eV": -6.3, "upper_mark_eV": -0.7}}, "states_at_the_fermi_level_per_eV_per_atom": 0.39, "mean_states_per_eV_per_atom_in_ranges_from_the_fermi_level": {"−1.5 to 0 eV": 0.53, "−0.3 to 0 eV": 0.39, "0 to 0.3 eV": 0.37, "0 to 1.5 eV": 0.35}, "shares_at_the_fermi_level_percent": {"Sn 5p": 34, "La 5d": 31, "Pt 5d": 11, "La 4f": 6, "Sn 5s": 5, "Cu 3d": 5, "the rest": 9}, "states_at_the_fermi_level_per_eV_per_atom_of_its_element": {"La 5d": 0.6, "La 4f": 0.11, "Pt 5d": 0.21, "Cu 3d": 0.09, "Sn 5s": 0.049, "Sn 5p": 0.33}}, "ground_state": {"method": "r²SCAN", "program": "our DFT code", "energy_above_hull_meV_per_atom": 1, "magnetic_order": "none"}, "notes_on_the_results": {"notes": ["Within 1.5 eV of the Fermi level the density of states, per eV and atom and averaged over about 0.1 eV, is highest (0.67) at −0.95 eV. Within 1.5 eV of the Fermi level it is lowest (0.27) at +0.90 eV."]}, "run_times": {"this_property": ["Our DFT code, r²SCAN single point with density of states (10 atoms, 256 k-points, 1,350-point k-mesh for the density of states): 15 s on 16 vCPUs (AMD EPYC)."]}}